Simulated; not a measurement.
{"formula": "Ba3Mo2O8", "space_group": "C2", "property": "magnetic ground state among collinear orders", "method": {"name": "r²SCAN+U (U = 2.7 eV on Mo)", "program": "dft", "known_error": "On oxides and halides with a U in our tests, it told rightly whether a magnet has a net moment or is an antiferromagnet in 158 of 184, missed measured ordered moments by 0.3 μB on average, and gave an order to 10 of 11 that really have none. Its competing phases and elements may have used one too. Put on one zero, their energies agreed within 0.13 meV per atom in nine of ten, but about one magnetic run in fifty ended in another state."}, "notes": ["The moments are spins alone, and a site's is that within a sphere whose radius is about 0.4 of its atom's shortest bond. That holds only a third to three quarters of a 4d or 5d ion's spin.", "A label such as O2 counts that element's sites, in the structure's order.", "The gap in r²SCAN+U may be too narrow, but a U on Mo or W can also open a gap in a crystal that is really a metal.", "A U can give moments to a compound with one d electron that really has none, as it does the metal SrVO₃, and VO₂, whose ions really pair.", "With a U, an order of the d orbitals can distort a crystal far more than it really does."], "caution": "Some of these results are doubtful; see the notes after them.", "values": {"magnetic_order": "antiferromagnetic", "kind_of_order_is_decided_in_this_method": true, "net_moment_μB_per_formula_unit": 0.0, "site_moments_μB": {"Mo": [0.42, -0.42], "O2": [0.04, -0.04], "O4": [0.05, -0.05]}, "list_of_orders": [{"order": "the ground state's order (spins opposed in all of the Mo–Mo pairs at 4.07 Å, all at 4.55 Å and none at 4.65 Å)", "energy_meV_per_magnetic_atom": -0.8}, {"order": "spins opposed in none of the Mo–Mo pairs at 4.07 Å, all at 4.55 Å and none at 4.65 Å", "energy_meV_per_magnetic_atom": -0.7}, {"order": "spins opposed in all of the Mo–Mo pairs at 4.07 Å, none at 4.55 Å and all at 4.65 Å", "energy_meV_per_magnetic_atom": -0.6}, {"order": "spins opposed in none of the Mo–Mo pairs at 4.07 Å, none at 4.55 Å and all at 4.65 Å", "energy_meV_per_magnetic_atom": -0.5}, {"order": "parallel spins", "energy_meV_per_magnetic_atom": 0}]}, "structure": {"cell": {"a": 10.433, "b": 5.952, "c": 7.898, "beta": 116.34}, "sites": [["Ba", "2a", 0, 0, 0], ["Ba", "4c", 0.2041, 0.9668, 0.6057], ["Mo", "4c", 0.0984, 0.4679, 0.7875], ["O", "4c", 0.0129, 0.7207, 0.298], ["O", "4c", 0.0341, 0.2411, 0.3117], ["O", "4c", 0.1926, 0.369, 0.0314], ["O", "4c", 0.2319, 0.4694, 0.6945]], "relaxed_in": "r²SCAN+U (U = 2.7 eV on Mo)", "starting_structure": "a calculated one from the Open Quantum Materials Database"}, "ground_state": {"method": "r²SCAN+U", "program": "dft", "energy_above_hull_meV_per_atom": 73}, "notes_on_the_results": {"notes": ["By their coarse meshes of k-points, the list's energies can be several meV off.", "The lowest orders that were compared lie within 1 meV per magnetic atom of each other, so in this method the crystal would order only below about 10 K, if at all, unless other pairs of spins couple more strongly.", "The crystal's relaxation began in space group R-3m with 13 atoms in the primitive cell, and didn't keep that symmetry.", "Spins are opposed in all of the Mo–Mo pairs at 4.07 Å and in all at 4.55 Å.", "This is the lowest state found from ten collinear starts. The list's distances and energies, per Mo, are from rougher runs with fewer k-points, on the structure relaxed from parallel spins. With the full k-points, and relaxed only where that promised a gain, this state lies 0.8 meV per Mo below parallel spins. Relaxing this order promised next to no gain, so its structure is the one to which the parallel start relaxed. The list leaves out further states, from −0.2 up.", "The electrons with a U may settle in several states, and this is the lowest that a search found in this cell. The orbitals with a U have less symmetry than the starting structure, and the atoms were free to follow. A run that starts from free atoms' orbitals, with high parallel spins, ends instead in a metal. Before DFT's relaxation, which may have begun from a structure that a learned potential had relaxed, that lies 29 meV per atom above the lowest state that a search of the orbitals finds."]}}